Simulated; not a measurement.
{"material": "amorphous P₅Te₅₂Se₄₃", "nominal_atomic_percent": {"P": 5.0, "Se": 43.0, "Te": 52.0}, "how_its_cells_were_made": "A learned potential (a NEP) cooled 6 melts of about 100 atoms (starting temperature 1200 K) at 0.7 K/ps, under 0.3 GPa, and another, PET-MAD, annealed them. VASP, in r²SCAN+rVV10 without spin, then relaxed each glass's atoms and volume at 0 K. The melts were cooled under a load, which was chosen to bring six trial glasses near their measured densities. So fast a quench leaves more disorder than a real glass has, and the composition may really crystallise or unmix.", "cell": "Number 2 of 6. One cell's values scatter about the glass's.", "atoms_in_the_cell": {"P": 6, "Se": 43, "Te": 52}, "structure": {"method": "A learned potential's quench, last relaxed in r²SCAN+rVV10 by our DFT code.", "cubic_cell_side_angstrom": 14.983, "positions_angstrom": {"P": [[7.62, 14.09, 6.14], [7.07, 11.2, 7.63], [2.67, 13.93, 11.86], [6.86, 5.59, 8.33], [0.3, 0.99, 4.77], [14.6, 3.18, 11.53]], "Se": [[12.72, 13.75, 8.52], [0.45, 12.89, 0.43], [13.15, 3.84, 14.84], [10.58, 10.12, 3.53], [1.75, 3.55, 10.77], [0.02, 1.48, 13.05], [13.37, 10.31, 12.73], [2.32, 1.0, 12.93], [8.58, 4.99, 3.66], [5.47, 1.94, 7.74], [10.1, 2.71, 12.57], [3.18, 11.08, 5.5], [5.41, 2.87, 10.98], [12.88, 5.6, 13.08], [8.22, 11.04, 5.8], [0.59, 13.13, 11.76], [4.05, 12.84, 13.23], [7.08, 6.87, 10.13], [14.37, 7.93, 7.8], [8.81, 9.76, 14.25], [8.85, 5.7, 7.18], [9.28, 14.33, 7.66], [14.42, 5.55, 4.69], [4.0, 3.47, 14.31], [13.35, 2.06, 4.2], [8.36, 11.29, 9.54], [3.65, 14.21, 9.95], [5.15, 5.78, 7.12], [11.31, 14.08, 11.53], [13.42, 2.0, 9.98], [8.49, 13.55, 13.7], [5.56, 9.64, 8.05], [1.49, 2.31, 3.34], [6.69, 1.25, 5.86], [1.59, 7.77, 13.22], [6.05, 13.25, 7.61], [7.05, 6.34, 0.12], [14.14, 13.69, 6.61], [11.6, 12.22, 1.04], [0.65, 1.79, 6.93], [10.77, 0.8, 1.98], [4.02, 8.39, 2.81], [1.45, 9.09, 7.72]], "Te": [[3.84, 12.53, 1.83], [6.5, 4.47, 13.1], [0.59, 7.36, 1.5], [5.08, 3.93, 3.32], [2.8, 7.88, 9.69], [10.93, 7.97, 10.3], [9.83, 2.89, 6.04], [2.44, 3.65, 6.91], [12.12, 4.22, 6.84], [0.98, 11.56, 9.6], [13.6, 8.52, 10.95], [3.24, 4.73, 1.54], [13.3, 7.8, 5.27], [7.31, 14.49, 11.72], [6.93, 9.4, 12.5], [1.36, 14.04, 8.06], [9.47, 4.21, 1.44], [4.02, 10.11, 10.83], [4.72, 9.09, 5.48], [3.78, 1.59, 4.28], [1.72, 6.53, 3.91], [11.64, 7.92, 2.71], [13.07, 13.62, 14.56], [2.18, 9.84, 1.84], [9.72, 0.87, 10.84], [9.94, 11.66, 12.75], [12.97, 9.09, 0.07], [5.3, 8.07, 14.41], [11.78, 3.92, 9.53], [11.22, 7.23, 14.01], [0.97, 5.06, 8.79], [8.56, 8.01, 6.02], [10.99, 0.39, 6.06], [13.3, 1.07, 1.74], [4.74, 1.05, 14.8], [12.24, 11.05, 5.3], [14.65, 10.61, 3.92], [11.16, 13.61, 3.26], [8.16, 12.54, 2.31], [10.2, 9.82, 8.39], [7.46, 7.34, 3.45], [7.32, 0.14, 2.65], [4.52, 12.98, 4.48], [0.35, 13.18, 2.95], [2.69, 10.22, 13.32], [3.66, 6.36, 12.64], [8.77, 4.95, 11.4], [13.15, 11.35, 9.25], [6.12, 11.34, 0.76], [7.26, 3.07, 9.34], [7.42, 1.56, 0.27], [12.21, 4.85, 1.94]]}}, "density": {"method": "The volume that VASP's r²SCAN+rVV10 gave after the learned potential's quench.", "known_error": "It was about 4% under the measured density in 32 chalcogenide glasses and films.", "g_per_cm3": 5.04}, "thermal_conductivity": {"method": "Calculated by the harmonic theory of Allen and Feldman, in r²SCAN+rVV10 without spin, by our plane-wave PAW DFT code. That relaxed the cell's atoms again at its volume, to 0.003 eV/Å, and found its force constants by perturbation theory, at 300 eV and Γ. They were interpolated to 4×4×4 wavevectors. The long-ranged forces of the Born charges are left out in this cell, where the filled and empty levels at that k-point, which may be a defect's, lie within 0.5 eV, and the levels there are smeared by 0.05 eV. A mode's diffusivity sums its couplings to the others by the heat flux, and we gave that sum's delta function a Gaussian's standard deviation of 0.29 meV, which is four spacings of the lower half of the modes. The modes have Bose–Einstein statistics, and the structure is frozen at every temperature. Anharmonicity, the long free paths of sound waves, any electrons' heat and a film's interfaces are left out.", "known_error": "It usually reads low, and it failed its check on changes. For about 35 chalcogenide glasses and films at room temperature, it gave a median of about 0.75 of the measured value, and 0.6 to 1.15 for eight in ten. Most bulk selenides read about 0.7, as did Ge₂Sb₂Te₅, the best-measured film, while one laboratory's films and two Te-rich glasses mostly read high. It followed the changes among bulk Ge–Ga–Se glasses, but among like tellurides it did worse than assuming none. Other temperatures are unchecked, and many such glasses soften or crystallise below 600 K.", "cautions": ["Some of these results are doubtful; see the notes after them."], "at_300_k_w_per_m_k": 0.132, "along_x_y_and_z_at_300_k_w_per_m_k": [0.117, 0.145, 0.133], "by_temperature_w_per_m_k": {"100 K": 0.125, "150 K": 0.129, "200 K": 0.131, "250 K": 0.131, "300 K": 0.132, "400 K": 0.132, "500 K": 0.132, "600 K": 0.132}, "notes_on_the_results": {"cautions": ["In this cell, some interpolated modes away from Γ are imaginary, and are left out."]}}, "run_times": ["r²SCAN+rVV10 relaxation, perturbation theory and Allen–Feldman sums in our DFT code (101 atoms): 2,810 s on 16 vCPUs (AMD EPYC)."]}